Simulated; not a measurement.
{"formula": "Cs2KFe(CN)6", "space_group": "P2_1/c", "property": "a calculation that gave no result", "of": {"calculation": "the phonons' Boltzmann equation", "settings": {"functional": "r2SCAN", "temperature": 300, "grain": 100}}, "method": {"name": "the phonons' Boltzmann equation, for the crystal as relaxed in r²SCAN", "program": "dft"}, "notes": ["The remaining notes are on the crystal's structure and ground state.", "r²SCAN can choose the wrong magnetic order, or give one to a crystal that really has none."], "caution": "Some of these results are doubtful; see the notes after them.", "structure": {"cell": {"a": 7.738, "b": 8.145, "c": 13.325, "beta": 124.08}, "sites": [["Cs", "4e", 0.224, 0.0669, 0.7478], ["K", "2a", 0, 0, 0], ["Fe", "2d", 0.5, 0, 0.5], ["C", "4e", 0.2652, 0.1288, 0.4646], ["C", "4e", 0.3286, 0.6915, 0.9587], ["C", "4e", 0.411, 0.0284, 0.3352], ["N", "4e", 0.1212, 0.2069, 0.4417], ["N", "4e", 0.2228, 0.6928, 0.4315], ["N", "4e", 0.3581, 0.0474, 0.2351]], "relaxed_in": "r²SCAN", "starting_structure": "a measured one from the Crystallography Open Database"}, "ground_state": {"method": "r²SCAN", "program": "dft", "energy_above_hull_meV_per_atom": 93, "magnetic_order": "ferromagnetic", "kind_of_order_is_decided_in_this_method": false}, "notes_on_the_results": {"notes": ["The conductivity isn't settled, since the fitted force constants miss the harmonic forces by 5.8%, where the limit is 5%. That is a failure of the fit, which in a magnet or a metal can come of the electrons changing their state as the atoms move.", "The remaining notes are on the crystal's structure and ground state.", "The magnetic order is undecided, since the lowest states are too close to rank with confidence. The spins lie 7.7 Å or more apart and hardly couple, so they would be paramagnetic at all but the lowest temperatures.", "Without a U, the gap in r²SCAN of a compound with moments on an open d shell can be several times too narrow."]}, "run_times": {"this_calculation": ["Drawing of randomly displaced supercells: 3 s on 4 vCPUs (AMD EPYC).", "r²SCAN single point, 74 runs (spin-polarised): from 52 s (96 atoms, 4 k-points) to 7.7 min (160 atoms, 2×2×2 k-mesh) on 16 vCPUs, summing to 2.7 h.", "PBEsol+U single point, 2 runs (32 atoms, 18 k-points, spin-polarised): 27 to 31 s each on 4 vCPUs (AMD EPYC).", "PBEsol+U single point (32 atoms, 60 k-points, spin-polarised): 27 s on 16 vCPUs (Intel Xeon).", "PBEsol+U search for the lowest filling of the orbitals (32 atoms, 4 k-points, spin-polarised, light settings): 66 s on 4 vCPUs (AMD EPYC).", "PBEsol+U relaxation (32 atoms, 18 k-points, spin-polarised, 5 steps): 17 s on 16 vCPUs (AMD EPYC).", "PBEsol+U single point with band energies, 2 runs (32 atoms, 60 k-points, spin-polarised): 35 s (bands at 33 k-points) and 59 s (bands at 69 k-points) on 16 vCPUs (AMD EPYC).", "PBEsol+U DFPT permittivity and Born charges with their ground state (32 atoms, 24 k-points, further k-points of its own for the field's response, spin-polarised): 3.6 min on 16 vCPUs (AMD EPYC).", "phono3py, harmonic phonons, after a fit of force constants to given forces (32 atoms, 147 q-points): 6.0 min on 16 vCPUs (AMD EPYC).", "Together these used 47 vCPU-hours."]}}